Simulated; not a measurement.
{"formula": "LiUI4", "space_group": "C2/m", "property": "orbital make-up of the electronic states", "method": {"name": "r²SCAN+rVV10, with Löwdin's projections of the states", "program": "our DFT code", "known_error": "In our tests on 61 crystals, our DFT code and VASP agreed within 0.05 eV on a centre and 1 point on a share nine times in ten, but another choice of orbitals often changes a share by 10 to 60% of itself, and typically moves a centre by 0.1 eV, or by 0.3 for an early metal's d and 0.7 for a metal's p."}, "notes": ["Our DFT code projects the states on free atoms' orbitals, made orthogonal by Löwdin's method, and our own script averages over energy, so counts and shares are approximate.", "A shell's centre is the mean energy of the middle 80% of its filled states, over all its element's atoms, and its marks are the means around their 10% and 90% points. Its count includes its share of the bonds, so a formally empty shell has one too.", "Energies are from the valence-band top, and states are counted down to −12 eV, or −17 for U 6d and I 5p. A shell may have gaps between its marks, so its centre is a mean and needn't be a level. Weight in a distant band can pull a mark far out, and the centre too.", "In reality the 5f states of U are much changed by spin–orbit coupling and by correlation, which are left out, so their figures are only a rough guide.", "The shares of the highest filled and the lowest empty state are means over any states that are degenerate with them. Those within 0.3 eV can differ, since a flatter band nearby can outweigh that state.", "The rest of the states lies in shells that aren't named, such as most elements' outer s, or in no orbital, as between the atoms. Most metals' empty p shells aren't projected on, so their neighbours' counts and shares take in part of that weight.", "The d shell of U is wide enough to take in part of the neighbours' states, so its weight in the filled states can be too high.", "These states are calculated without spin–orbit coupling, which would split I 5p.", "The remaining notes are on the crystal's structure and ground state.", "A partly filled 5f shell has several states in r²SCAN, and a calculation can end in one that is up to 0.1 eV per atom above the lowest, with another gap and another ranking of the magnetic orders.", "The ground state's moments on uranium are the spins alone, without the orbital moments that spin–orbit coupling brings. The real moments on uranium, and their order, may be quite different, or they may vanish.", "r²SCAN puts the filled 5f levels of uranium too high and the empty ones too low, so the real gap may be much wider than r²SCAN's, as it was by 1.5 to 2 eV in our tests of three dioxides.", "With spin–orbit coupling a gap in r²SCAN+rVV10 is usually too narrow, so it needn't be nearer the real one than the gap without.", "r²SCAN+rVV10 can choose the wrong magnetic order, or give one to a crystal that really has none."], "values": {"filled_shells": {"U 6d": {"electrons_per_atom": 1.9, "centre_eV": null, "lower_mark_eV": null, "upper_mark_eV": -2.7}, "U 5f": {"electrons_per_atom": 3.3, "centre_eV": -0.11, "lower_mark_eV": -1.6, "upper_mark_eV": 0.0}, "I 5p": {"electrons_per_atom": 5.3, "centre_eV": -3.15, "lower_mark_eV": -4.3, "upper_mark_eV": -2.1}}, "shares_within_0.3_eV_of_the_valence_band_top_percent": {"U 5f": 96, "I 5p": 3, "U 6d": 1}, "shares_within_0.3_eV_of_the_conduction_band_bottom_percent": {"U 6d": 78, "I 5p": 8, "U 5f": 7, "the rest": 7}, "shares_of_the_highest_filled_state_percent": {"U 5f": 94, "I 5p": 5}, "shares_of_the_lowest_empty_state_percent": {"U 6d": 85, "I 5p": 7, "the rest": 8}}, "structure": {"cell": {"a": 14.215, "b": 4.433, "c": 7.514, "beta": 99.61}, "sites": [["Li", "2a", 0, 0, 0], ["U", "2d", 0, 0.5, 0.5], ["I", "4i", 0.1309, 0, 0.3684], ["I", "4i", 0.3792, 0, 0.1187]], "relaxed_in": "r²SCAN+rVV10", "starting_structure": "a calculated one from the Alexandria database"}, "ground_state": {"method": "r²SCAN+rVV10", "program": "our DFT code", "energy_above_hull_meV_per_atom": 50, "magnetic_order": "antiferromagnetic"}, "notes_on_the_results": {"notes": ["Part of U 6d lies far down, among the s bands, which pull its lower mark down to −13.3 eV, and can pull its centre too, which comes out at −4.69 eV, so neither is given as a value."]}, "run_times": {"this_property": ["Our DFT code, r²SCAN+rVV10 single point with density of states (12 atoms, 48 k-points, 448-point k-mesh for the density of states, spin-polarised): 15 min on 16 vCPUs (Intel Xeon)."]}}